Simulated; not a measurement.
{"formula": "NaLiB4O7", "space_group": "Fdd2", "property": "large polarons", "method": {"name": "r²SCAN, by Fröhlich's model and Feynman's solution of it, from the band masses, the Born charges and the vibrations at Γ", "program": "dft", "known_error": "In our tests on six simple semiconductors and halides, the electrons' coupling lay within 20% of the value that follows from measurements in five (listed by Devreese, arXiv:cond-mat/0004497) and was half of it in CuCl (whose measured phonon we took from memory), and holes, edges of d or f bands and compounds of Pb, Bi or Po weren't tested."}, "notes": ["Masses are in electron masses, at the polar phonons' energy from each band edge, and α is the Fröhlich coupling. The model leaves out short-range forces, which can trap a carrier whatever its α.", "The remaining notes are on the crystal's structure and ground state.", "The gap in r²SCAN is typically 20 to 30% too narrow, by our tests."], "caution": "Some of these results are doubtful; see the notes after them.", "structure": {"cell": {"a": 13.223, "b": 14.228, "c": 10.164}, "sites": [["Na", "16b", 0.098, 0.2397, 0], ["Li", "16b", 0.0021, 0.3688, 0.753], ["B", "16b", 0.0349, 0.4235, 0.4691], ["B", "16b", 0.0445, 0.1204, 0.5681], ["B", "16b", 0.0873, 0.4741, 0.9506], ["B", "16b", 0.1226, 0.2939, 0.3366], ["O", "8a", 0, 0, 0.3668], ["O", "8a", 0, 0, 0.8852], ["O", "16b", 0.0394, 0.095, 0.0755], ["O", "16b", 0.0438, 0.3343, 0.3998], ["O", "16b", 0.0553, 0.3941, 0.0369], ["O", "16b", 0.0716, 0.2012, 0.6288], ["O", "16b", 0.1168, 0.0549, 0.5364], ["O", "16b", 0.1179, 0.2046, 0.2847]], "relaxed_in": "r²SCAN", "starting_structure": "a calculated one from the Materials Project"}, "values": {"electron_frohlich_coupling": 2.78, "electron_polaron_binding_meV": 220, "electron_polaron_mass_m_e": 1.1, "hole_frohlich_coupling": 9.43, "hole_polaron_binding_meV": null, "hole_polaron_mass_m_e": null, "mean_longitudinal_polar_phonon_meV": 76}, "ground_state": {"method": "r²SCAN", "program": "dft", "energy_above_hull_meV_per_atom": 0, "magnetic_order": "none"}, "notes_on_the_results": {"notes": ["ε∞ is 2.50 and ε₀ is 6.03, and 1/ε∞ − 1/ε₀, as a mean over directions, is 0.234. The longitudinal polar modes that screen most lie between 18 and 183 meV. One mean stands for them only roughly.", "Electrons, at Γ: the conductivity mass is 0.65, and α uses ⟨√m⟩² = 0.65. Summed over the polar modes, α is 2.78, and with a mean phonon of 76 meV the length √(ħ/2mω) is 8.8 Å. The polaron is bound by 220 meV, and its mass is 1.1.", "Holes, at Γ: the conductivity mass is 6.2, and α uses ⟨√m⟩² = 7.3. Summed over the polar modes, α is 9.43, and with a mean phonon of 75 meV the length √(ħ/2mω) is 2.6 Å. The polaron is bound by 925 meV, and its mass is 810. By direction and band, the masses run from about 3.7 to 15 or more, so one mass stands for them only roughly. The polaron's binding and mass count as no value, since so strongly coupled a carrier may well trap itself and hop, which a large polaron's model doesn't describe."]}, "run_times": {"this_property": ["r²SCAN DFPT Γ-point phonons, permittivity and Born charges with their ground state (52 atoms, 3×3×3 k-mesh, further k-points of its own for the field's response): 5.2 min on 16 vCPUs (Intel Xeon).", "r²SCAN single point with band energies (52 atoms, 3×3×3 k-mesh, bands at 56 k-points): 76 s on 16 vCPUs (Intel Xeon).", "Together these used 1.7 vCPU-hours."]}}